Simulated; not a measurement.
{"formula": "Eu2SnS4", "space_group": "Pbam", "property": "magnetic moments under pressure", "method": {"name": "r²SCAN+rVV10, from cells of slightly less and more volume with the shape and atoms relaxed, at 0 K", "program": "dft", "known_error": "In our tests of r²SCAN on three strongly magnetic metals, the net moment's fall with pressure was within 12% of the measured one in two of them, but three times too small in YFe₂, and in 29 crystals whose d ln m/d ln V was 1 or more, another meta-GGA found no magnetic order in half, and typically differed by a factor of two in the rest."}, "notes": ["The values leave out spin–orbit coupling.", "The remaining notes are on the crystal's structure and ground state.", "r²SCAN can make the volume of a compound of divalent Eu 5% too small."], "caution": "The crystal's structure or ground state is in some doubt; see the notes after the results.", "values": {"log_moment_slope_with_log_volume": 0.01, "hydrostatic_bulk_modulus_GPa": 63.2}, "structure": {"cell": {"a": 7.179, "b": 11.465, "c": 4.062}, "sites": [["Eu", "4g", 0.0902, 0.3182, 0], ["Sn", "2b", 0, 0, 0.5], ["S", "4g", 0.233, 0.0536, 0], ["S", "4h", 0.1288, 0.794, 0.5]], "relaxed_in": "r²SCAN+rVV10", "starting_structure": "a measured one from the Crystallography Open Database"}, "ground_state": {"method": "r²SCAN+rVV10", "program": "dft", "energy_above_hull_meV_per_atom": 16, "magnetic_order": "antiferromagnetic"}, "notes_on_the_results": {"notes": ["With 2% less and more volume (steps of 0.02 in ln V), and the shape and atoms relaxed, in the same magnetic order, the pressure changes by +1.32 and −1.21 GPa, which is a bulk modulus of 63.2 GPa. Each 1% of volume changes a by 0.26%, b by 0.40% and c by 0.33%.", "The integral of the spin density's size, which is 1.99 μB per atom, changes by −0.02% when squeezed and by +0.03% when stretched, so d ln m/d ln V is 0.01.", "The remaining notes are on the crystal's structure and ground state.", "Its volume ends 10% smaller than in the measured structure from which it began, which is beyond the usual error.", "The crystal's relaxation began in space group Pnma with 28 atoms in the primitive cell, and ended within 0.03 Å of the higher symmetry of space group Pbam.", "Learned potentials relaxed some other structures of this formula and put them higher, and DFT didn't calculate them, so one may still be lower.", "r²SCAN puts europium's filled 4f states too high, which often closes a gap. In that functional the crystal's electrons nearly fill whole bands, so the real one may well be a semiconductor.", "Spin–orbit coupling takes the ground state's density of states at the Fermi level from 0.65 to 1.17 per eV per atom. So large a change may come from a sharp peak, and is then unreliable.", "r²SCAN+rVV10 can choose the wrong magnetic order in a metal."]}, "run_times": {"this_property": ["r²SCAN+rVV10 relaxation in a fixed cell, 6 runs (28 atoms, 144 k-points, spin-polarised): from 2.6 min (1 step) to 7.4 min (4 steps) on 16 vCPUs (Intel Xeon), summing to 31 min."]}}